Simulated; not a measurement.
{"what": "the Hf 4f and O 1s XPS lines at a defect", "defect": "a vacancy of O", "place": "3.4 Å into the monoclinic HfO₂ from interface 1, monoclinic HfO₂(001) under amorphous SiO₂", "stack": "monoclinic HfO₂(001) on amorphous SiO₂", "series": ["XPS lines: the O vacancy in a stack of monoclinic HfO₂(001) on amorphous SiO₂, by its depth at interface 1, monoclinic HfO₂(001) under amorphous SiO₂"], "model": "The clean cell has 267 atoms and is 11.5 × 11.6 Å in the plane. It repeats 13 Å of monoclinic HfO₂ and 14 Å of amorphous SiO₂, with no vacuum. The periodic stack has 13 Å of monoclinic HfO₂(001), at its own lattice, and 14 Å of amorphous SiO₂, with two abrupt interfaces and no hydrogen. The glass was melted and quenched between the crystal's faces, with springs to keep the crystal whole, on the learned potential NEP89, and then annealed on the learned potential PET-MAD, while a restraint kept the layers from polarising along the normal. This one was chosen from 8 that r²SCAN relaxed, by their energies, gaps, built-in fields and odd coordinations. r²SCAN aged it by keeping whichever of 377 local disturbances lowered it, and relaxed its atoms and its period. It is one model of many possible local structures.", "method": "XPS binding energies by ΔSCF in VASP 6.6.1, with plane waves to 420 eV and PAW potentials, in the screened hybrid HSE06, the meta-GGA r²SCAN and the GGA PBEsol, each self-consistent. A binding energy is the total energy with one core electron taken from one atom, less the ground state's, with the atoms held. The valence electrons relax about the hole. The hole is spherical and has no spin, and the other core electrons are frozen, so there are no multiplets, spin–orbit splittings, satellites or widths. The structures were relaxed beforehand in our DFT code's HSE06. The runs have the one k-point (¼, ¼, ¼). The electron leaves the cell, and the hole's periodic images are removed by this study's own solution of Komsa and Pasquarello's model, with the layers' calculated optical permittivities. That leaves a lone hole at its nearest interface, with the thick layer on each side going on for ever, and with any layer of under 8.5 Å between them as it is. No layer has free carriers. The defect has the lowest form that a search found near its site, from starts that were built by rule or proposed by learned potentials. It's named as it was built, and its bonds show what it became. Only a few of the added and near atoms have a hole. Most near ones were picked for a bond to an added atom or for the largest change of their potential in our DFT code, so they aren't typical. Each charge has the spin that a search for lower electronic states found in our DFT code, and keeps it with the hole. Of the charges that stayed at the defect, those given are up to three that HSE06 has lowest as the Fermi level crosses the gap of monoclinic HfO₂, with the one at its top, and the neutral one of a bare O vacancy. None under −4 was tried, and those over +4 only for some impurities and added protons. The defect's own images are removed by that model too, with static permittivities, and its cell is lined up with the clean stack at the far atoms. The PAW files are Hf_sv_GW, O and Si_GW. VASP's warning from BRMIX comes once, as a charged cell's run starts from neutral atoms' densities, and is harmless there. Where mixing didn't settle, a run went on by direct minimisation, and any error from FEXCP is that first try's.", "known_errors": "Against measurements, this study's HSE06 values (r²SCAN's at metals) were off on average by 0.32 eV (28.4%) in 55 shifts of atoms at interfaces or defects (with the right sign in 50 of the 51 of 0.3 eV or more), 0.33 eV (12.1%) in 16 shifts between layers (with the right sign in 16 of the 16 of 0.3 eV or more) and 0.42 eV (42% of a typical shift of 1 eV) in 38 lines counted from another element's or from a metal's Fermi level. Our marks are 25% with nine right signs in ten for each of the first two groups, and 0.5 eV for the third. By those, the first misses. Without GeO₂'s values, whose miss led us to change Ge's PAW file, the first group was 0.29 eV (26.6%) off, and the first misses. 49 more measured values have no calculated one. A measured peak's assignment to a bonding is itself often inferred, and some were measured on another shell, as Ga's and Ge's 3d. Of the shifts in the first two groups, O's 12 were 0.50 eV (32.1%) off. As a test of the frozen core, HSE06's shifts between gas molecules were set against all-electron ΔSCF in PySCF: Hf 4f was, on average over 3 shifts, 0.29 eV (21%) too large; O 1s was, on average over 15 shifts, 0.02 eV (1%) off. In r²SCAN, a cell of twice the area moved six shifts in three clean stacks by up to 0.04 eV (4% of a shift of 1 eV), and a 4 × 4 mesh of k-points by up to 0.01. A shift between two layers includes this model's interface dipole. Its error can only be judged from the band offsets, which have the functional's own error too. In our DFT code's HSE06 its barrier for holes from monoclinic HfO₂ into amorphous SiO₂, as a mean over its interfaces, is 0.44 eV (43%) under the median of 2 laboratories' measurements. Over this study's defects the size checks average 0.02, 0.03 and 0.07 eV at charges 0, ±1 and ±2 (about 9, 3 and 6% of the initial-state changes), though far-reaching forms have none. At ±3 and ±4, where few have one, the correction for the defect's images averages 0.4 eV (25%). No higher charge has one, so those are the least sure. ", "notes": ["With the defect in charge +2, the defect has rebonded, and left the site at which it was built; O191 lies 2.5 Å from its own site in the clean stack; O191 has moved onto the site of O97."], "conventions": "A shift is positive where the binding energy is higher, and counts from a layer's mean line in the clean stack: Hf 4f and O 1s from that of the monoclinic HfO₂. A mean line is that of the layer's regular inner atoms, with their mean initial state and the mean screening of up to three of them. A shift's initial-state part is that of the core's Kohn–Sham level in the ground state, and its final-state part is the rest, which comes from how the hole is screened. Each binding energy is calculated as a difference from the same line in a gas, and put on an absolute scale by the measured O 1s at 539.9 eV in H₂O (as given in Huang, J. Chem. Theory Comput., 20, 7990, 2024). A shift uses no measured value. The valence edge of monoclinic HfO₂ is its bulk's, at the layer's middle in the clean stack, in each functional's own bands, and a crystal's includes spin–orbit coupling. Its distance from this cell's last filled level is our DFT code's, with r²SCAN's for PBEsol. A measurement from the Fermi level is higher by that level's height over the edge. An IAO charge is an atom's charge in our DFT code's intrinsic atomic orbitals, in HSE06, without the hole. Atoms keep their numbers in the clean stack. A depth counts from the plane that divides two layers, which an interface's own atoms can lie on either side of. Interface 1 is monoclinic HfO₂(001) under amorphous SiO₂. Interface 2 is monoclinic HfO₂(001) over amorphous SiO₂. Added atoms follow the last. A change is an atom's binding energy with the defect, less its own in the clean stack. Places in Å count from the defect's centre, with z across the layers. A size check is what a cell of twice the area, relaxed again, would add to a line's initial-state part, going by the potential at that atom in our DFT code's HSE06. The values don't include it.", "mean_lines_of_the_clean_stack": [{"line": "Hf 4f", "layer": "monoclinic HfO₂", "inner_atoms": 30, "of_which_a_hole_counts_in_the_mean": 3, "shift_eV": "the zero", "Hf 4f binding energy from the valence edge of monoclinic HfO₂, less that of gaseous HfF₄ from the vacuum, eV": {"HSE06": -11.63, "r²SCAN": -10.85, "PBEsol": -10.58}, "standard_deviation_of_their_initial_state_shifts_in_PBEsol_eV": 0.09, "slope_of_the_layer's_initial_state_shifts_along_z_in_PBEsol_eV_per_nm": 0.04, "part of the line that is screening by the other layers, in the continuum model, eV": 0.05}, {"line": "O 1s", "layer": "monoclinic HfO₂", "inner_atoms": 50, "of_which_a_hole_counts_in_the_mean": 3, "shift_eV": "the zero", "O 1s binding energy from the valence edge of monoclinic HfO₂, eV": {"HSE06": 527.41, "r²SCAN": 528.12, "PBEsol": 528.53}, "standard_deviation_of_their_initial_state_shifts_in_PBEsol_eV": 0.21, "slope_of_the_layer's_initial_state_shifts_along_z_in_PBEsol_eV_per_nm": 0.04, "part of the line that is screening by the other layers, in the continuum model, eV": 0.05}, {"line": "O 1s", "layer": "amorphous SiO₂", "inner_atoms": 38, "of_which_a_hole_counts_in_the_mean": 3, "shift_eV": {"HSE06": 1.82, "r²SCAN": 1.88, "PBEsol": 1.8}, "O 1s binding energy from the valence edge of monoclinic HfO₂, eV": {"HSE06": 529.23, "r²SCAN": 530.0, "PBEsol": 530.33}, "standard_deviation_of_their_initial_state_shifts_in_PBEsol_eV": 0.17, "slope_of_the_layer's_initial_state_shifts_along_z_in_PBEsol_eV_per_nm": 0.07, "part of the line that is screening by the other layers, in the continuum model, eV": -0.1}], "the_same_atoms_in_the_clean_stack": [{"atom": "Hf44", "place": "1.5 Å into the monoclinic HfO₂ from interface 1", "bonds_angstrom": {"O191": 1.909, "O121": 2.09, "O118": 2.108, "O97": 2.125, "O135": 2.148, "O104": 2.338, "O149": 2.372}, "iao_charge": 1.54, "Hf 4f shift, eV": {"HSE06": -0.13, "r²SCAN": -0.12, "PBEsol": -0.1}, "parts_of_PBEsol's_shift_eV": {"initial_state": -0.24, "final_state": 0.14}}, {"atom": "O191", "place": "0.7 Å into the monoclinic HfO₂ from interface 1", "bonds_angstrom": {"Hf44": 1.909, "Hf49": 1.921}, "bond_angles_degrees": [141], "iao_charge": -0.69, "O 1s shift, eV": {"HSE06": -0.77, "r²SCAN": -0.72, "PBEsol": -0.69}, "parts_of_PBEsol's_shift_eV": {"initial_state": -0.81, "final_state": 0.12}}, {"atom": "Hf49", "place": "1.1 Å into the monoclinic HfO₂ from interface 1", "bonds_angstrom": {"O191": 1.921, "O124": 2.015, "O114": 2.039, "O141": 2.081, "O244": 2.25, "O108": 2.363}, "iao_charge": 1.58, "Hf 4f shift, eV": {"HSE06": -0.09, "r²SCAN": -0.11, "PBEsol": -0.09}, "parts_of_PBEsol's_shift_eV": {"initial_state": -0.24, "final_state": 0.15}}, {"atom": "O118", "place": "2.5 Å into the monoclinic HfO₂ from interface 1", "bonds_angstrom": {"Hf46": 2.089, "Hf44": 2.108, "Hf40": 2.256, "Hf35": 2.26}, "iao_charge": -0.79, "O 1s shift, eV": {"HSE06": 0.5, "r²SCAN": 0.48, "PBEsol": 0.47}, "parts_of_PBEsol's_shift_eV": {"initial_state": 0.35, "final_state": 0.12}}], "with_the_defect": [{"charge": "+2", "net_spin_moment_mu_B": 0, "Fermi levels at which our DFT code's HSE06 has it lowest of the charges that stayed at the defect, in eV over the valence edge of monoclinic HfO₂ where that layer comes nearest, in a gap of 5.68 eV": [0.0, 4.4], "place": "3.4 Å into the monoclinic HfO₂ from interface 1", "new_bonds_angstrom": {"Hf35–O191": 2.08, "Hf38–O191": 2.12}, "broken_bonds_angstrom": {"Hf49–O191": 3.35}, "atoms_with_a_hole": [{"atom": "Hf44", "which": "2.1 Å from the defect's centre", "place": "1.6 Å into the monoclinic HfO₂ from interface 1", "bonds_angstrom": {"O121": 2.043, "O104": 2.046, "O191": 2.054, "O118": 2.08, "O135": 2.115, "O149": 2.173}, "iao_charge": 1.58, "Hf 4f shift, eV": {"HSE06": 1.06, "r²SCAN": 1.0, "PBEsol": 0.93}, "parts_of_PBEsol's_shift_eV": {"initial_state": 0.85, "final_state": 0.08}, "change_eV": {"HSE06": 1.18, "r²SCAN": 1.12, "PBEsol": 1.04}, "parts_of_PBEsol's_change_eV": {"initial_state": 1.09, "final_state": -0.05}, "size_check_eV": 0.05}, {"atom": "O191", "which": "0.3 Å from the defect's centre", "place": "3.1 Å into the monoclinic HfO₂ from interface 1", "bonds_angstrom": {"Hf44": 2.054, "Hf35": 2.085, "Hf38": 2.119}, "bond_angles_degrees": [106, 110, 136], "iao_charge": -0.77, "O 1s shift, eV": {"HSE06": 0.64, "r²SCAN": 0.62, "PBEsol": 0.56}, "parts_of_PBEsol's_shift_eV": {"initial_state": 0.56, "final_state": 0.0}, "change_eV": {"HSE06": 1.41, "r²SCAN": 1.34, "PBEsol": 1.25}, "parts_of_PBEsol's_change_eV": {"initial_state": 1.37, "final_state": -0.12}, "size_check_eV": 0.0}, {"atom": "Hf49", "which": "3.6 Å from the defect's centre", "place": "1.2 Å into the monoclinic HfO₂ from interface 1", "bonds_angstrom": {"O124": 1.923, "O141": 2.015, "O114": 2.037, "O108": 2.096, "O244": 2.182}, "iao_charge": 1.6, "Hf 4f shift, eV": {"HSE06": 1.16, "r²SCAN": 1.08, "PBEsol": 1.03}, "parts_of_PBEsol's_shift_eV": {"initial_state": 0.89, "final_state": 0.14}, "change_eV": {"HSE06": 1.25, "r²SCAN": 1.19, "PBEsol": 1.12}, "parts_of_PBEsol's_change_eV": {"initial_state": 1.13, "final_state": -0.01}, "size_check_eV": 0.0}, {"atom": "O118", "which": "2.6 Å from the defect's centre", "place": "2.5 Å into the monoclinic HfO₂ from interface 1", "bonds_angstrom": {"Hf44": 2.08, "Hf46": 2.103, "Hf40": 2.243, "Hf35": 2.27}, "iao_charge": -0.78, "O 1s shift, eV": {"HSE06": 1.06, "r²SCAN": 1.01, "PBEsol": 0.96}, "parts_of_PBEsol's_shift_eV": {"initial_state": 0.85, "final_state": 0.11}, "change_eV": {"HSE06": 0.56, "r²SCAN": 0.53, "PBEsol": 0.49}, "parts_of_PBEsol's_change_eV": {"initial_state": 0.5, "final_state": -0.01}, "size_check_eV": 0.04}], "near_atoms_angstrom": {"O191": [-0.02, -0.16, 0.21], "Hf38": [1.97, 0.29, -0.36], "Hf35": [-1.77, -0.72, -0.78], "Hf44": [-0.47, 1.13, 1.75], "O121": [1.55, 1.24, 1.5], "O118": [-2.31, 0.76, 0.85], "O56": [-0.65, -0.34, -2.53], "O85": [1.52, 2.13, -1.07], "O81": [-0.84, -2.53, -1.12], "O79": [1.94, -1.29, -1.72], "O114": [2.3, -1.65, 0.83], "O104": [-0.72, 2.84, 0.66], "O78": [-2.61, 1.03, -1.71], "O124": [-0.67, -2.85, 1.57], "O106": [-3.04, -1.7, 0.56], "Hf49": [1.13, -2.6, 2.2], "Hf29": [0.27, -2.16, -2.91]}, "PBEsol's initial-state changes of the near atoms' lines, with no hole, eV": {"O191 1s": 1.37, "Hf38 4f": 0.56, "Hf35 4f": 0.48, "Hf44 4f": 1.09, "O121 1s": 0.66, "O118 1s": 0.5, "O56 1s": 0.4, "O85 1s": 0.46, "O81 1s": 0.43, "O79 1s": 0.35, "O114 1s": 0.42, "O104 1s": 0.93, "O78 1s": 0.34, "O124 1s": 0.88, "O106 1s": 0.4, "Hf49 4f": 1.13, "Hf29 4f": 0.36}}, {"charge": "0", "net_spin_moment_mu_B": 0, "Fermi levels at which our DFT code's HSE06 has it lowest of the charges that stayed at the defect, in eV over the valence edge of monoclinic HfO₂ where that layer comes nearest, in a gap of 5.68 eV": [4.41, 5.31], "place": "3.4 Å into the monoclinic HfO₂ from interface 1", "atoms_with_a_hole": [{"atom": "Hf44", "which": "2.1 Å from the defect's centre", "place": "1.5 Å into the monoclinic HfO₂ from interface 1", "bonds_angstrom": {"O191": 1.9, "O121": 2.055, "O118": 2.08, "O135": 2.156, "O104": 2.342, "O149": 2.418}, "iao_charge": 1.27, "Hf 4f shift, eV": {"HSE06": -0.99, "r²SCAN": -0.96, "PBEsol": -0.84}, "parts_of_PBEsol's_shift_eV": {"initial_state": -0.56, "final_state": -0.28}, "change_eV": {"HSE06": -0.87, "r²SCAN": -0.84, "PBEsol": -0.73}, "parts_of_PBEsol's_change_eV": {"initial_state": -0.32, "final_state": -0.41}, "size_check_eV": -0.01}, {"atom": "O191", "which": "2.7 Å from the defect's centre", "place": "0.7 Å into the monoclinic HfO₂ from interface 1", "bonds_angstrom": {"Hf44": 1.9, "Hf49": 1.919}, "bond_angles_degrees": [141], "iao_charge": -0.67, "O 1s shift, eV": {"HSE06": -0.81, "r²SCAN": -0.75, "PBEsol": -0.71}, "parts_of_PBEsol's_shift_eV": {"initial_state": -0.72, "final_state": 0.01}, "change_eV": {"HSE06": -0.04, "r²SCAN": -0.04, "PBEsol": -0.02}, "parts_of_PBEsol's_change_eV": {"initial_state": 0.09, "final_state": -0.11}, "size_check_eV": -0.01}, {"atom": "Hf49", "which": "3.4 Å from the defect's centre", "place": "1.2 Å into the monoclinic HfO₂ from interface 1", "bonds_angstrom": {"O191": 1.919, "O124": 2.015, "O114": 2.037, "O141": 2.085, "O244": 2.247, "O108": 2.355}, "iao_charge": 1.55, "Hf 4f shift, eV": {"HSE06": -0.25, "r²SCAN": -0.3, "PBEsol": -0.29}, "parts_of_PBEsol's_shift_eV": {"initial_state": -0.26, "final_state": -0.03}, "change_eV": {"HSE06": -0.16, "r²SCAN": -0.19, "PBEsol": -0.2}, "parts_of_PBEsol's_change_eV": {"initial_state": -0.03, "final_state": -0.17}, "size_check_eV": 0.0}, {"atom": "O118", "which": "2.5 Å from the defect's centre", "place": "2.5 Å into the monoclinic HfO₂ from interface 1", "bonds_angstrom": {"Hf44": 2.08, "Hf46": 2.111, "Hf35": 2.185, "Hf40": 2.287}, "iao_charge": -0.76, "O 1s shift, eV": {"HSE06": 0.56, "r²SCAN": 0.55, "PBEsol": 0.55}, "parts_of_PBEsol's_shift_eV": {"initial_state": 0.53, "final_state": 0.02}, "change_eV": {"HSE06": 0.06, "r²SCAN": 0.07, "PBEsol": 0.08}, "parts_of_PBEsol's_change_eV": {"initial_state": 0.18, "final_state": -0.1}, "size_check_eV": 0.0}], "near_atoms_angstrom": {"Hf35": [-1.67, -0.67, -0.75], "Hf38": [1.96, 0.33, -0.39], "Hf44": [-0.38, 0.97, 1.85], "O118": [-2.19, 0.7, 0.87], "O121": [1.58, 1.33, 1.38], "O56": [-0.62, -0.33, -2.55], "O191": [0.13, -0.69, 2.63], "O81": [-0.78, -2.48, -1.13], "O85": [1.55, 2.16, -1.14], "O79": [1.96, -1.3, -1.73], "O114": [2.32, -1.58, 0.83], "O104": [-0.69, 2.94, 0.64], "O78": [-2.58, 1.02, -1.71], "Hf49": [1.01, -2.34, 2.2], "O124": [-0.73, -3.02, 1.45], "O106": [-3.03, -1.67, 0.53], "Hf29": [0.29, -2.15, -2.91]}, "PBEsol's initial-state changes of the near atoms' lines, with no hole, eV": {"Hf35 4f": 0.07, "Hf38 4f": 0.02, "Hf44 4f": -0.32, "O118 1s": 0.18, "O121 1s": 0.15, "O56 1s": 0.15, "O191 1s": 0.09, "O81 1s": 0.07, "O85 1s": 0.05, "O79 1s": 0.03, "O114 1s": 0.02, "O104 1s": -0.01, "O78 1s": 0.01, "Hf49 4f": -0.03, "O124 1s": -0.02, "O106 1s": -0.02, "Hf29 4f": 0.03}}, {"charge": "−2", "net_spin_moment_mu_B": 0, "Fermi levels at which our DFT code's HSE06 has it lowest of the charges that stayed at the defect, in eV over the valence edge of monoclinic HfO₂ where that layer comes nearest, in a gap of 5.68 eV": [5.33, 5.68], "place": "3.4 Å into the monoclinic HfO₂ from interface 1", "new_bonds_angstrom": {"Si189–O191": 1.8}, "atoms_with_a_hole": [{"atom": "Hf44", "which": "2.1 Å from the defect's centre", "place": "1.5 Å into the monoclinic HfO₂ from interface 1", "bonds_angstrom": {"O121": 2.044, "O118": 2.116, "O191": 2.116, "O135": 2.24, "O149": 2.358, "O104": 2.37}, "iao_charge": 1.04, "Hf 4f shift, eV": {"HSE06": -2.22, "r²SCAN": -2.08, "PBEsol": -1.77}, "parts_of_PBEsol's_shift_eV": {"initial_state": -1.09, "final_state": -0.68}, "change_eV": {"HSE06": -2.09, "r²SCAN": -1.96, "PBEsol": -1.67}, "parts_of_PBEsol's_change_eV": {"initial_state": -0.85, "final_state": -0.82}, "size_check_eV": -0.06}, {"atom": "O191", "which": "3.4 Å from the defect's centre", "place": "at interface 1", "bonds_angstrom": {"Si189": 1.803, "Hf49": 2.034, "Hf44": 2.116}, "bond_angles_degrees": [99, 104, 138], "iao_charge": -0.77, "O 1s shift, eV": {"HSE06": -0.82, "r²SCAN": -0.76, "PBEsol": -0.63}, "parts_of_PBEsol's_shift_eV": {"initial_state": -0.8, "final_state": 0.17}, "change_eV": {"HSE06": -0.06, "r²SCAN": -0.05, "PBEsol": 0.06}, "parts_of_PBEsol's_change_eV": {"initial_state": 0.01, "final_state": 0.05}, "size_check_eV": -0.03}, {"atom": "Hf49", "which": "3.1 Å from the defect's centre", "place": "1.1 Å into the monoclinic HfO₂ from interface 1", "bonds_angstrom": {"O114": 2.024, "O191": 2.034, "O124": 2.06, "O141": 2.22, "O244": 2.249, "O108": 2.812}, "iao_charge": 1.38, "Hf 4f shift, eV": {"HSE06": -1.52, "r²SCAN": -1.47, "PBEsol": -1.24}, "parts_of_PBEsol's_shift_eV": {"initial_state": -0.62, "final_state": -0.62}, "change_eV": {"HSE06": -1.43, "r²SCAN": -1.36, "PBEsol": -1.15}, "parts_of_PBEsol's_change_eV": {"initial_state": -0.39, "final_state": -0.76}, "size_check_eV": -0.03}, {"atom": "O118", "which": "2.6 Å from the defect's centre", "place": "2.4 Å into the monoclinic HfO₂ from interface 1", "bonds_angstrom": {"Hf46": 2.085, "Hf44": 2.116, "Hf40": 2.166, "Hf35": 2.216}, "iao_charge": -0.74, "O 1s shift, eV": {"HSE06": -0.07, "r²SCAN": -0.05, "PBEsol": 0.01}, "parts_of_PBEsol's_shift_eV": {"initial_state": 0.0, "final_state": 0.01}, "change_eV": {"HSE06": -0.57, "r²SCAN": -0.53, "PBEsol": -0.46}, "parts_of_PBEsol's_change_eV": {"initial_state": -0.35, "final_state": -0.11}, "size_check_eV": -0.05}], "near_atoms_angstrom": {"Hf35": [-1.52, -0.64, -0.6], "Hf38": [1.89, 0.33, -0.37], "Hf44": [-0.38, 0.93, 1.87], "O121": [1.57, 1.31, 1.39], "O118": [-2.26, 0.8, 0.92], "O56": [-0.6, -0.35, -2.52], "O81": [-0.7, -2.45, -1.09], "O114": [2.26, -1.58, 0.84], "O79": [1.97, -1.3, -1.73], "O85": [1.61, 2.2, -1.12], "Hf49": [0.83, -1.97, 2.23], "O104": [-0.65, 2.97, 0.69], "O78": [-2.57, 1.0, -1.69], "O191": [0.56, -0.28, 3.33], "O124": [-0.75, -3.04, 1.46], "O106": [-3.03, -1.66, 0.53], "Hf40": [-2.49, 2.59, -0.27]}, "PBEsol's initial-state changes of the near atoms' lines, with no hole, eV": {"Hf35 4f": -0.59, "Hf38 4f": -0.4, "Hf44 4f": -0.85, "O121 1s": -0.22, "O118 1s": -0.35, "O56 1s": -0.2, "O81 1s": -0.28, "O114 1s": -0.33, "O79 1s": -0.3, "O85 1s": -0.31, "Hf49 4f": -0.39, "O104 1s": -0.37, "O78 1s": -0.41, "O191 1s": 0.01, "O124 1s": -0.48, "O106 1s": -0.39, "Hf40 4f": -0.46}}], "agreement_of_the_functionals_on_the_changes": {"margin": 0.1, "all methods": {"on_each_atom's_sign": {"agree": 9, "disagree": 0, "too_close_to_tell": 3}, "on_each_pair's_order": {"agree": 61, "disagree": 0, "too_close_to_tell": 5}}, "r²SCAN against HSE06": {"on_each_atom's_sign": {"agree": 9, "disagree": 0, "too_close_to_tell": 3}, "on_each_pair's_order": {"agree": 62, "disagree": 0, "too_close_to_tell": 4}, "mean_difference": 0.00333, "mean_absolute_difference_as_percent_of_the_mean_size": 5.6, "mean_absolute_difference_in_changes_between_atoms_as_percent_of_their_mean_size": 5.4}, "PBEsol against HSE06": {"on_each_atom's_sign": {"agree": 9, "disagree": 0, "too_close_to_tell": 3}, "on_each_pair's_order": {"agree": 61, "disagree": 0, "too_close_to_tell": 5}, "mean_difference": 0.0475, "mean_absolute_difference_as_percent_of_the_mean_size": 17.0, "mean_absolute_difference_in_changes_between_atoms_as_percent_of_their_mean_size": 16.1}}, "median minutes for one hole on 32 CPUs, with each functional starting from the last one's orbitals": {"PBEsol": 8.3, "r²SCAN": 8.9, "HSE06": 43.5}, "run_times": ["single points of the ground state in VASP, in PBEsol, then r²SCAN, then HSE06, 4 runs (266 to 267 atoms): 4,245 to 5,537 s each on 32 vCPUs (AMD EPYC, Intel Xeon).", "single points with a core hole in VASP, in PBEsol, then r²SCAN, then HSE06, 25 runs (266 to 267 atoms): 3,124 to 7,657 s each on 32 vCPUs (AMD EPYC, Intel Xeon).", "single points with a core hole in VASP, in PBEsol, then r²SCAN, 2 runs (266 atoms): 1,586 to 2,270 s each on 32 vCPUs (AMD EPYC, Intel Xeon)."]}